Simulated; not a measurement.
{"formula": "Bi(NO3)(SeO3)", "space_group": "C2/c", "property": "relaxed structure and formation energy", "method": {"name": "r²SCAN+rVV10", "program": "dft", "known_error": "On layered crystals in our tests, it missed measured formation enthalpies by 0.08 eV per atom and volumes by 1.9% on average. Its competing phases and elements may have used any of our builds. Put on one zero, their energies agreed within 0.13 meV per atom in nine of ten, but about one magnetic run in fifty ended in another state."}, "notes": ["A learned potential took the relaxation's first steps, and DFT finished it. No distortion of lower symmetry was looked for, except any that an order of spins or orbitals brings, so the crystal may be unstable against one.", "The values with spin–orbit coupling rest on a further run, with no atom moved. All the others leave it out. In our tests on four compounds of Pb, formation energies lay 0.12 eV per atom below measured enthalpies on average without the coupling, and 0.03 below with it.", "The hull is built from a list of measured and predicted phases of these elements, in the same method. Most of those were relaxed by a learned potential and then loosely by DFT, which in a few left the potential's cell as it was.", "Without spin–orbit coupling, which lowers free atoms of Tl, Pb, Bi and Po, the cohesive energy is too high.", "A label such as O1 counts that element's sites, in the structure's order.", "Our list of phases has no other structure of this formula, so none was compared.", "Without spin–orbit coupling, a wide gap in r²SCAN+rVV10 of an oxide of Bi is typically within about 10% of the measured edge of absorption.", "With spin–orbit coupling a gap in r²SCAN+rVV10 is usually too narrow, so it needn't be nearer the real one than the gap without."], "caution": "Some of these results are doubtful; see the notes after them.", "structure": {"cell": {"a": 15.289, "b": 4.907, "c": 14.026, "beta": 112.85}, "sites": [["Bi", "8f", 0.1932, 0.161, 0.1022], ["N", "8f", 0.0555, 0.3443, 0.597], ["Se", "8f", 0.1342, 0.1175, 0.3289], ["O", "8f", 0.0068, 0.1439, 0.596], ["O", "8f", 0.0391, 0.4245, 0.1223], ["O", "8f", 0.1265, 0.3182, 0.57], ["O", "8f", 0.1704, 0.4452, 0.3436], ["O", "8f", 0.1977, 0.0253, 0.7631], ["O", "8f", 0.2038, 0.0369, 0.9433]], "relaxed_in": "r²SCAN+rVV10", "before_relaxation": {"source": "a calculated one from the Open Quantum Materials Database", "space_group": "C2/c", "cell": {"a": 15.136, "b": 4.882, "c": 14.01, "beta": 111.8}, "sites": [["Bi", "8f", 0.1943, 0.1603, 0.1043], ["N", "8f", 0.0552, 0.3505, 0.5989], ["Se", "8f", 0.1302, 0.114, 0.3292], ["O", "8f", 0.007, 0.1438, 0.5987], ["O", "8f", 0.0383, 0.4163, 0.1263], ["O", "8f", 0.1265, 0.3286, 0.5686], ["O", "8f", 0.1653, 0.4479, 0.343], ["O", "8f", 0.1968, 0.0329, 0.763], ["O", "8f", 0.2017, 0.0406, 0.9438]]}}, "values": {"formation_energy_eV_per_atom": -0.862, "energy_above_hull_meV_per_atom": 0, "cohesive_energy_eV_per_atom": 3.88, "band_gap_eV": 3.43, "gap_is_direct": false, "least_direct_gap_eV": 3.47, "density_g_per_cm3": 5.45, "volume_Å3_per_atom": 13.47, "magnetic_order": "none", "formation_energy_with_spin_orbit_eV_per_atom": -0.803, "band_gap_with_spin_orbit_eV": 3.26, "least_direct_gap_with_spin_orbit_eV": 3.35, "dimensions_of_bonding": 2, "is_polar": false, "nearest_neighbours_Å": {"N–O": 1.23, "Se–O": 1.69, "Bi–O": 2.19}, "neighbours": {"Bi": "8 O at 2.19 to 2.80 Å [2 more O at 3.19 to 3.24 Å]", "N": "3 O (1 at 1.23, 1 at 1.24 and 1 at 1.29 Å)", "Se": "3 O (1 at 1.69, 1 at 1.72 and 1 at 1.73 Å) [SeO₃ trigonal pyramid]", "O1": "1 N at 1.23 Å", "O2": "1 N at 1.24 Å and 1 Bi at 2.80 Å (N–O–Bi 97°)", "O3": "1 N at 1.29 Å and 2 Bi at 2.53 and 2.72 Å", "O4": "1 Se at 1.69 Å and 1 Bi at 2.19 Å (Se–O–Bi 136°)", "O5 and O6": "1 Se at 1.72 to 1.73 Å and 2 Bi at 2.38 to 2.50 Å"}, "shortest_distances_of_other_pairs_Å": {"Bi–Bi": 3.98}, "lowest_mixture_of_other_formulas": [{"formula": "Bi2(SeO3)2(SeO4)", "space_group": "C2/c", "share_of_atoms": 0.556, "formation_energy_eV_per_atom": -1.064, "structure_is_from": "the Materials Project"}, {"formula": "Bi(NO3)3", "space_group": "P2_1/c", "share_of_atoms": 0.385, "formation_energy_eV_per_atom": -0.541, "structure_is_by_analogy": true}, {"formula": "BiO(NO3)", "space_group": "Pcca", "share_of_atoms": 0.044, "formation_energy_eV_per_atom": -0.814, "structure_is_by_analogy": true}, {"formula": "N2", "space_group": "P4_2/mnm", "share_of_atoms": 0.015, "formation_energy_eV_per_atom": -0.047, "structure_is_from": "the Materials Project"}], "energy_above_that_mixture_meV_per_atom": -26}, "notes_on_the_results": {"notes": ["Through its 8 O, Bi shares edges with 1 Bi, 1 N and 1 Se, and corners with 4 Bi, 1 N and 3 Se. Through its 3 O, N shares an edge with 1 Bi, and a corner with 1 Bi. Through its 3 O, Se shares an edge with 1 Bi, and corners with 3 Bi.", "The strongest bonds, judged by their lengths, form layers, and the shortest contact between those is N–O at 2.87 Å.", "The formation energy is relative to rhombohedral Bi, N₂ molecules, trigonal Se and O₂ molecules.", "The relaxed crystal is itself among the listed phases, one from OQMD.", "No moments survive from a start with parallel spins.", "The band gap is indirect, from a point near k = (0.33, 0, −0.51) to the zone-boundary point k = (1, 0, 0). The least direct gap lies at a point near k = (0.5, 0, −0.53). Here k is in the reciprocal axes of the conventional cell.", "Its band edges weren't searched for again with spin–orbit coupling, so its gap with that may be too wide."]}, "run_times": {"relaxation_and_ground_state": ["The learned potential PET-MAD, first guess at the structure, which DFT may not use (36 atoms): 14 s on 4 vCPUs (AMD EPYC).", "r²SCAN+rVV10 single point, 2 runs (36 atoms, 25 k-points): 8 s and 13 s (spin-polarised) on 16 vCPUs (AMD EPYC).", "r²SCAN+rVV10 relaxation, 2 runs (36 atoms): 23 s (108 k-points, 2 steps) and 30 s (25 k-points, 12 steps) on 16 vCPUs (AMD EPYC).", "r²SCAN+rVV10 single point with band energies, 3 runs (36 atoms, 25 k-points): from 13 s (bands at 23 k-points) to 16 s (bands at 77 k-points) on 16 vCPUs (AMD EPYC), summing to 42 s.", "r²SCAN+rVV10+SOC single point with band energies (36 atoms, 25 k-points, bands at 14 k-points): 33 s on 16 vCPUs (AMD EPYC).", "Together these used 41 vCPU-minutes."]}}